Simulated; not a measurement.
{"formula": "Ba3IrPt", "space_group": "R-3m", "property": "Mössbauer parameters", "of": {"nucleus": "193Ir"}, "method": {"name": "r²SCAN+rVV10", "program": "dft", "known_error": "These runs use the DFT code's usual PAW data, as the ground state did."}, "notes": ["The hyperfine field rests on the calculated magnetic order, leaves out its orbital and dipolar parts, which can be as large, and isn't given as a value. It has hardly been tested at this nucleus, and may be several times off.", "Spin–orbit coupling is left out, which can move the gradients at and beside Ir and Pt. In our tests it moved some heavy elements' by next to nothing, and Bi's in Bi₂Se₃ by over half.", "The gradients are those of the magnetic state, whose order, uneven filling of the orbitals or slight distortion can give a site a gradient or an asymmetry that the structure's symmetry forbids.", "The remaining notes are on the crystal's structure and ground state.", "The magnetic orders were compared without spin–orbit coupling, which is strong on Ir, and can change which is lowest.", "r²SCAN+rVV10 can give a metal moments that are too large, or that the real one lacks, and can choose the wrong order."], "caution": "The crystal's structure or ground state is in some doubt; see the notes after the results.", "values": {"sites": {"Ir": {"isomer_shift_mm_per_s": 2.19, "quadrupole_splitting_mm_per_s": 3.14, "Vzz_1e21_V_per_m2": 20.4, "asymmetry": 0, "Vzz_axis": "along c", "contact_hyperfine_field_T": null}}}, "structure": {"cell": {"a": 4.431, "c": 71.975}, "sites": [["Ba", "6c", 0, 0, 0.029], ["Ba", "6c", 0, 0, 0.1375], ["Ba", "6c", 0, 0, 0.2438], ["Ir", "6c", 0, 0, 0.3333], ["Pt", "6c", 0, 0, 0.4469]], "relaxed_in": "r²SCAN+rVV10", "starting_structure": "a calculated one, made by putting other elements into a structure from the Materials Project or the Crystallography Open Database and relaxing it with the learned potential PET-OMat"}, "ground_state": {"method": "r²SCAN+rVV10", "program": "dft", "energy_above_hull_meV_per_atom": 23, "magnetic_order": "ferromagnetic", "kind_of_order_is_decided_in_this_method": false}, "notes_on_the_results": {"notes": ["The parameters are for atoms at rest. Velocities are for the γ ray of 73 keV. The splitting has the sign of eQVzz, for the ground level's tabulated quadrupole moment Q of +751 mb (Stone, IAEA, INDC(NDS)-0833, 2021).", "At Ir the calculation gives a contact hyperfine field of +0.9 T, counted as positive along the crystal's net spin moment.", "By Löwdin's projections in the DFT code, Ir's d orbitals hold 7.97 electrons, and dxy + dx²−y² − (dxz + dyz)/2 − dz² is −0.24, with z along the axis of Vzz. These counts move charge from anions to cations, so they compare only between sites with like neighbours, and to about 0.03 electron. A positive imbalance makes Vzz more positive, but uneven p orbitals, which aren't counted, often outweigh it.", "The isomer shift is against Ir metal, from the density at the nucleus by a straight line that is fitted to the measured shifts of 7 sites. So few sites make the known error itself unsure, and five of them are complex ions, which we calculated in salts of our own choice.", "The remaining notes are on the crystal's structure and ground state.", "The magnetic order is undecided, since the lowest states are too close to rank with confidence."]}, "run_times": {"this_property": ["r²SCAN+rVV10 single point with electric field gradients (10 atoms, 1,323 k-points, spin-polarised): 4.2 min on 16 vCPUs (Intel Xeon).", "r²SCAN+rVV10 single point with electric field gradients on a coarser k-mesh as a check (10 atoms, 529 k-points, spin-polarised): 4.9 min on 16 vCPUs (Intel Xeon).", "r²SCAN+rVV10 single point (10 atoms, 242 k-points, spin-polarised): 66 s on 16 vCPUs (AMD EPYC).", "Together these used 2.7 vCPU-hours."]}}